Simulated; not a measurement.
{"formula": "Rb2NaAlSb2", "space_group": "Ibam", "property": "spin–orbit splittings at the band edges", "method": {"name": "r²SCAN with spin–orbit coupling", "program": "dft", "known_error": "In our tests on 11 semiconductors with no atom heavier than tellurium, r²SCAN's split-off energies were typically 5% under the measured ones (in Carrier and Wei, arXiv:cond-mat/0403409), while its gaps are usually too narrow, and its spin splittings have had only one test against measurement (Sakano et al., arXiv:1205.3005)."}, "notes": ["The bands, and so the gap, were made self-consistent with spin–orbit coupling, with no atom moved.", "The crystal has an inversion, which with time reversal keeps every level twofold, so no band's spins are split.", "Coordinates of k are in the reciprocal axes of the conventional cell.", "The remaining notes are on the crystal's structure and ground state.", "The gap in r²SCAN+rVV10 is typically 20 to 30% too narrow, by our tests."], "values": {"r²SCAN_gap_without_the_coupling_eV": 1.46, "r²SCAN_gap_with_the_coupling_eV": 1.4, "valence_top_at": "zone-boundary point k = (0, 1, 0)", "conduction_bottom_at": "near k = (0, 1, 0.33)", "valence_spin_splitting_meV": 0, "valence_spin_splitting_coefficient_α_eV_Å": 0, "conduction_spin_splitting_meV": 0, "conduction_spin_splitting_coefficient_α_eV_Å": 0}, "structure": {"cell": {"a": 7.178, "b": 16.209, "c": 7.017}, "sites": [["Rb", "8j", 0.2306, 0.1714, 0], ["Na", "4a", 0, 0, 0.25], ["Al", "4b", 0.5, 0, 0.25], ["Sb", "8j", 0.2057, 0.4062, 0]], "relaxed_in": "r²SCAN+rVV10", "starting_structure": "a calculated one, made by putting other elements into a structure from the Materials Project or the Crystallography Open Database and relaxing it with the learned potential PET-OMat"}, "ground_state": {"method": "r²SCAN+rVV10", "program": "dft", "energy_above_hull_meV_per_atom": 0, "magnetic_order": "none"}, "notes_on_the_results": {"notes": ["Without the coupling, neither edge is a threefold level that lies clear of the other bands, so no split-off energy is given."]}, "run_times": {"this_property": ["r²SCAN single point, 2 runs (12 atoms): 22 s (32 k-points) and 23 s (120 k-points) on 4 vCPUs (Intel Xeon).", "r²SCAN single point with band energies, 3 runs (12 atoms, 32 k-points): from 16 s (bands at 10 k-points) to 28 s (bands at 39 k-points) on 4 vCPUs (Intel Xeon), summing to 71 s.", "r²SCAN+SOC single point with band energies (12 atoms, 32 k-points, with a search for the band edges over many further k-points): 15 s on 16 vCPUs (AMD EPYC).", "Together these used 12 vCPU-minutes."]}}